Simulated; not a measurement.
{"material": "amorphous Hf₄₅Si₂₈Mg₁₈Ti₉ oxide", "nominal_atomic_percent": {"Hf": 15.96, "Mg": 6.38, "O": 64.54, "Si": 9.93, "Ti": 3.19}, "how_its_cells_were_made": "The learned potential PET-MAD-S 1.6 cooled 6 melts of about 100 atoms (starting temperature 4200 to 4500 K) at 93 to 99 K/ps, with its pressure corrected to DFT's, to 45% of their starting temperature, and then to 300 K in a few ps. VASP, in r²SCAN+rVV10 without spin, then relaxed each glass's atoms and volume at 0 K. Springs kept the hot anions from pairing. So fast a quench leaves more disorder than a real glass has, and the composition may really crystallise or unmix.", "cell": "Number 1 of 6. One cell's values scatter about the glass's.", "atoms_in_the_cell": {"Hf": 16, "Mg": 6, "O": 64, "Si": 10, "Ti": 3}, "structure": {"method": "A learned potential's quench, last relaxed in r²SCAN+rVV10 by our DFT code.", "cubic_cell_side_angstrom": 10.731, "positions_angstrom": {"Hf": [[8.36, 10.39, 2.61], [3.72, 0.21, 6.45], [0.59, 3.35, 6.56], [0.44, 0.87, 1.7], [6.83, 6.5, 4.88], [10.57, 8.24, 10.72], [8.43, 3.79, 8.7], [3.38, 2.28, 1.13], [9.87, 5.06, 3.6], [8.18, 2.73, 1.3], [3.55, 3.31, 8.93], [8.73, 0.77, 6.32], [8.6, 0.1, 9.87], [3.33, 7.25, 5.76], [5.79, 2.02, 3.86], [2.14, 6.09, 8.67]], "Mg": [[9.53, 8.53, 4.95], [7.35, 5.83, 0.0], [3.14, 9.24, 8.94], [5.74, 8.58, 0.32], [10.58, 5.18, 0.56], [2.29, 2.51, 3.94]], "O": [[6.37, 8.34, 4.18], [10.26, 3.86, 9.78], [9.86, 10.59, 7.89], [9.04, 8.66, 9.45], [4.2, 4.11, 1.37], [2.4, 0.19, 1.06], [0.61, 2.04, 8.1], [1.1, 9.0, 9.41], [9.52, 4.14, 1.86], [4.73, 10.08, 8.03], [0.79, 6.46, 10.11], [8.11, 4.68, 4.84], [0.59, 10.51, 3.36], [3.17, 6.44, 1.56], [3.93, 2.17, 7.19], [9.18, 2.89, 6.72], [4.47, 2.14, 10.19], [6.65, 10.04, 9.84], [1.78, 4.22, 8.13], [4.96, 6.29, 5.35], [7.53, 3.93, 10.5], [0.52, 9.42, 5.7], [7.79, 0.8, 0.82], [1.98, 2.77, 10.27], [9.28, 8.49, 3.0], [6.5, 8.06, 8.34], [4.01, 1.88, 2.98], [6.83, 3.07, 2.56], [8.23, 5.98, 8.95], [2.34, 0.75, 5.02], [7.28, 8.66, 1.52], [7.07, 4.12, 7.21], [9.06, 6.83, 0.82], [7.82, 6.32, 3.02], [5.22, 0.47, 5.15], [10.27, 7.7, 7.37], [9.41, 1.44, 2.54], [7.41, 2.09, 5.3], [4.18, 4.64, 7.43], [3.83, 8.95, 0.0], [4.07, 9.34, 2.54], [1.53, 2.48, 2.14], [3.22, 7.58, 7.87], [5.1, 3.46, 5.09], [6.45, 0.15, 3.06], [9.9, 9.95, 0.88], [3.56, 5.26, 9.91], [2.13, 10.31, 7.55], [3.93, 9.1, 5.41], [10.46, 1.41, 10.53], [8.01, 7.38, 6.19], [10.18, 5.04, 7.1], [2.38, 7.18, 3.98], [0.18, 3.8, 4.56], [8.26, 1.81, 8.92], [10.25, 6.66, 4.9], [1.59, 6.31, 6.54], [1.66, 8.42, 1.6], [7.33, 10.38, 7.32], [10.68, 1.28, 5.6], [5.57, 6.44, 0.49], [8.67, 10.34, 4.73], [0.6, 6.05, 2.3], [2.51, 3.56, 5.57]], "Si": [[6.27, 9.69, 8.31], [0.48, 2.53, 9.61], [4.21, 5.57, 0.69], [1.94, 6.97, 2.47], [7.85, 3.53, 5.94], [4.01, 3.58, 6.23], [10.71, 6.41, 6.43], [0.84, 0.1, 4.91], [8.31, 7.56, 2.11], [3.01, 9.43, 1.31]], "Ti": [[8.25, 7.52, 8.08], [0.49, 9.49, 7.68], [5.22, 9.66, 3.97]]}}, "density": {"method": "The volume that VASP's r²SCAN+rVV10 gave after the learned potential's quench.", "known_error": "It was 4% from the measured density (root mean square) in 45 oxide glasses and dense films.", "g_per_cm3": 5.98}, "thermal_conductivity": {"method": "Calculated by the harmonic theory of Allen and Feldman, in r²SCAN+rVV10 without spin, by our plane-wave PAW DFT code. That relaxed the cell's atoms again at its volume, to 0.003 eV/Å, and found its force constants by perturbation theory, at 500 eV and Γ. They were interpolated to 4×4×4 wavevectors, with the long-ranged forces of the Born charges. A mode's diffusivity sums its couplings to the others by the heat flux, and we gave that sum's delta function a Gaussian's standard deviation of 1.3 meV, which is four spacings of the lower half of the modes. The modes have Bose–Einstein statistics, and the structure is frozen at every temperature. Anharmonicity, the long free paths of sound waves, any electrons' heat and a film's interfaces are left out.", "known_error": "It usually reads low, and it failed its check on films. For about 55 bulk oxide glasses at room temperature, it gave a median 0.8 of the measured value, and 0.65 to 1.1 for eight in ten. About a quarter of those were measured as diffusivities, which we multiplied by our own heat capacities. For 19 oxide and nitride films the median was 0.8 too, but that range was 0.5 to 1.6, and it predicted the changes between one laboratory's films no better than assuming none. In–Zn and In–Ga–Zn oxides read 0.45 to 0.75, and no oxide of Hf or Zr could be checked. Other temperatures are nearly unchecked, and the cold values can be much lower still, as Si₃N₄'s was at 100 K.", "at_300_k_w_per_m_k": 0.713, "along_x_y_and_z_at_300_k_w_per_m_k": [0.696, 0.685, 0.76], "by_temperature_w_per_m_k": {"100 K": 0.345, "150 K": 0.479, "200 K": 0.58, "250 K": 0.657, "300 K": 0.713, "400 K": 0.789, "500 K": 0.833, "600 K": 0.861}}, "dielectric_response": {"method": "Perturbation theory in r²SCAN+rVV10 by our DFT code, on a shifted 2×2×2 mesh, with the ions' part from the harmonic modes at Γ. One soft mode can dominate that part in a cell.", "known_error": "These weren't themselves checked against measurements. In 356 oxide cells both constants were a median 2% above those of a method in VASP, whose static constant erred by about 25% against measured oxides. That one was 1.6 to 1.8 times too high for five of nine films with much La or Zr, and only 0.4 to 0.6 of the four highest measured constants, those of Nb₂O₅, SrTa₂O₆, LaLuO₃ and a bismuth borate.", "electronic_dielectric_constant": 3.53, "static_dielectric_constant": 13.4, "mean_born_charges_e": {"Hf": 4.86, "Mg": 2.17, "O": -2.15, "Si": 3.4, "Ti": 4.35}}, "run_times": ["r²SCAN+rVV10 relaxation, perturbation theory with a field and Allen–Feldman sums in our DFT code (99 atoms): 787 s on 16 vCPUs (AMD EPYC)."]}